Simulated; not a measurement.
{"formula": "GaAs", "space_group": "Pa-3", "property": "plasma frequency and Fermi velocity", "method": {"name": "r²SCAN", "program": "The DFT code and BoltzTraP2 26.3.1", "known_error": "In our tests on 28 metals, its plasma frequencies missed the measured ones by 13% in the median and were mostly too high, most of all in the magnets Fe and FeSn, at 1.7 and 2.6 times the measured."}, "caution": "Some of these results are doubtful; see the notes after them.", "values": {"plasma_frequency_eV": null, "rms_fermi_velocity_1e5_m_per_s": null, "resistivity_times_mean_free_path_1e-16_ohm_m2": null}, "structure": {"cell": {"a": 6.961}, "sites": [["Ga", "8c", 0.1573, 0.1573, 0.1573], ["As", "8c", 0.3574, 0.3574, 0.3574]], "relaxed_in": "r²SCAN", "starting_structure": "a calculated one from the Open Quantum Materials Database"}, "ground_state": {"method": "r²SCAN", "program": "dft", "energy_above_hull_meV_per_atom": 164, "magnetic_order": "none"}, "notes_on_the_results": {"notes": ["BoltzTraP2 interpolated the bands from 1848 irreducible k-points. The sums over the Fermi surface are at 300 K, without spin–orbit coupling. The plasma frequency is Drude's, unscreened. All electrons are taken to have one mean free path λ, which isn't calculated. Correlations that make electrons heavier are left out. The figures below failed a check, so they are only a guide, and aren't given as values.", "The plasma frequency is 0.16 eV in all directions. The root-mean-square velocity is 4.27 × 10⁵ m/s.", "The resistivity times λ is 10000 × 10⁻¹⁶ Ω m² in all directions. A product of over 999 isn't given as a value, since it is only rough, and the k-mesh's noise can make it far too low.", "With under 0.02 states per eV and atom at the Fermi level the sums are unsure, since the k-meshes may miss or misjudge such small pockets of carriers. The valence and conduction bands overlap by next to nothing, if at all, so the number of carriers depends strongly on the temperature.", "A plasma frequency under 0.2 eV may be mostly the k-mesh's noise.", "The remaining notes are on the crystal's structure and ground state.", "The crystal lies 164 meV per atom above another structure of this formula, a measured one (COD 9008845) in space group F-43m.", "The ground state's bands, in r²SCAN, touch or overlap only slightly, and that functional can close a real gap."]}, "run_times": {"this_property": ["r²SCAN single point with band energies (16 atoms, 128 k-points, bands at 22 k-points): 20 s on 4 vCPUs (AMD EPYC).", "r²SCAN single point with band energies, 11 runs (16 atoms, 128 k-points): from 10 s (bands at 48 k-points) to 64 s (bands at 924 k-points) on 16 vCPUs, summing to 5.3 min.", "BoltzTraP2, band interpolation and Boltzmann transport, 6 runs (16 atoms): from 2 s (4 bands, 22 irreducible k-points) to 33 s (5 bands, 1,848 irreducible k-points) on 4 vCPUs (AMD EPYC), summing to 48 s.", "Together these used 89 vCPU-minutes."]}}